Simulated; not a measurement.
{"formula": "ZnInGaO4", "space_group": "R3m", "property": "point defect", "of": {"defect": "P on In's site"}, "method": {"name": "HSE06 supercell at one k-point, with the atoms relaxed from where r²SCAN left them after a search in PBEsol, and corrected for its size, with r²SCAN's changes of energy in a larger supercell of 175 atoms", "program": "VASP 6.6.1, with our DFT code for the band gap and the permittivities, and pydefect 0.10.1 for the correction", "known_error": "This sort of defect wasn't checked systematically, but donors' levels deeper than 0.1 eV were 0.3 eV from measured ones on average, and anion vacancies' 0.5 eV; those tests had no larger supercell and no relaxation in the hybrid. This method failed a later check on impurities of many sorts, though it would have passed without the cases in Ge. It missed 11 of 52 measured levels, and we allowed at most a fifth. With each missed one put at a band edge, it was off by 17% of the gap on average, and a guess of mid-gap by 24%. That leaves out 54 more, which it hadn't settled or hadn't been run for. Of the 33 in hosts other than Ge it missed 2, and was off by 9%, against that guess's 24%."}, "notes": ["Charges from +2 to 0 were calculated, in a supercell of 63 atoms whose images lie 9.9 Å apart. There, at one mean-value k-point, away from Γ, VASP relaxed twelve defect structures with PBEsol, and then, with r²SCAN, the best at each charge that the defect held. A relaxation stops, often at its first step in the second functional, once it is predicted to gain under 4 meV more in the first or 8 meV in the second, and that gain is counted. One that runs out of steps may have up to 50 meV left. The size correction (after Kumagai and Oba) uses a static permittivity of 9.4 to 13.0 by axis.", "Only the nearest neighbours are listed, so longer bonds may be left out.", "The remaining notes are on the crystal's structure and ground state.", "The gap of an oxide of Zn, Cd, In or tetravalent Sn in r²SCAN is often half the real one."], "caution": "Some of these results are doubtful; see the notes after them.", "values": {"host_band_gap_eV": 3.03, "stable_charges": [2, 1, 0], "further_charges_may_be_stable": true, "transition_levels": [{"charges": "+2/+1", "above_valence_band_eV": 2.92, "below_conduction_band_eV": 0.11, "kind": "shallow donor"}, {"charges": "+1/0", "above_valence_band_eV": 3.0, "below_conduction_band_eV": 0.03, "kind": "shallow donor"}]}, "structure": {"cell": {"a": 3.311, "c": 25.764}, "sites": [["Zn", "3a", 0, 0, 0], ["In", "3a", 0, 0, 0.2157], ["Ga", "3a", 0, 0, 0.4316], ["O", "3a", 0, 0, 0.0977], ["O", "3a", 0, 0, 0.3553], ["O", "3a", 0, 0, 0.5074], ["O", "3a", 0, 0, 0.9235]], "relaxed_in": "r²SCAN", "starting_structure": "a calculated one from the Materials Project"}, "ground_state": {"method": "r²SCAN", "program": "our DFT code", "energy_above_hull_meV_per_atom": 22, "magnetic_order": "none"}, "notes_on_the_results": {"notes": ["VASP then relaxed the perfect cell and three of the defect's structures in HSE06, on the same lattice. The perfect cell's atoms moved by up to 0.02 Å, which gained 0.02 eV, and the defect's structures were given the same moves beforehand. The valence-band top is the perfect cell's highest level, moved by r²SCAN's step from its k-point to the true top. The gap of 3.03 eV is HSE06's by our DFT code on r²SCAN's structure, plus the 0.02 eV by which relaxing widened it at the cell's k-point.", "With r²SCAN, VASP also relaxed the states that are stable or nearly so in a larger supercell, of 175 atoms whose images lie 12.8 Å apart, and corrected them likewise. That changed their energies by −0.16 eV at +2. HSE06 wasn't run in that cell, and its energies at those charges are given the same changes.", "As the Fermi level rises through the gap, the defect's charge goes from +2 to +1, then 0. (+2/+1) is shallow: no deeper state of its electron was found, and a hydrogen-like model with a calculated band mass of 0.23 free-electron masses binds it by roughly 0.11 eV. (+1/0) is shallow: no deeper state of its electron was found, and a hydrogen-like model with a calculated band mass of 0.23 free-electron masses binds it by roughly 0.029 eV. No negative state was found to be stable in the gap.", "Counting from the valence-band top, the study from r²SCAN's energies, in HSE06's gap of 3.01 eV on r²SCAN's structure, has (+2/+1) shallow, about 0.11 eV from the conduction-band bottom by a hydrogen-like model; (+1/0) shallow, about 0.029 eV from the conduction-band bottom by a hydrogen-like model.", "At a charge of +2, it has 6 O at 1.77 to 1.80 Å, where In had 6 O at 2.18 Å.", "The defect's own relaxation in HSE06 gained 0.02 eV at +2, 0.02 eV at +1 and 0.02 eV at 0.", "No run was made at a negative charge, since the search stops where PBEsol shows no level of the defect's own for more electrons, so such a state isn't ruled out.", "A shallow level's depth isn't the hybrid's own, since the model takes its mass and permittivity from the study in r²SCAN. HSE06 often makes so wide a gap too narrow, by a few tenths of an eV or, in the widest, by over 2 eV, so levels may lie further from one edge or both than is given, and one just inside the true gap may be missed.", "The functionals r²SCAN, HSE06 and DD-RSH-CAM agree that this defect can turn positive (a donor level), and that it is stable at a charge of +2, +1 and 0. A level counts here however deep it is, and needn't dope the crystal. Further charges may be stable in each. Of the levels that can be compared, (+2/+1) differs most: r²SCAN, HSE06 and DD-RSH-CAM make it shallow by the same hydrogen-like model, and differ by 2% of the gap. These results aren't independent: each hybrid starts from r²SCAN's structures and spins and tries no other charge, and r²SCAN takes HSE06's band edges.", "Across a series of dopants on In's site in this crystal, r²SCAN, HSE06 and DD-RSH-CAM only partly agree on the trend of the levels that all three give as values. Among 10 dopants, 23 pairs of those levels have the same charges and lie at least 5% of the gap apart in some functional, and all three put 18 of these pairs in the same order. That leaves out any level that one of them doesn't settle, on which they may agree less. On whether a dopant can turn positive, negative, both or neither anywhere in the gap, they agree for 10 of the 11 whose stable charges all three give."]}, "run_times": {"this_property": ["Our DFT code, r²SCAN single point (7 atoms, 121 k-points): 4 s on 4 vCPUs (AMD EPYC).", "Our DFT code, HSE06 single point with band energies (7 atoms, 121 k-points, bands at 3 k-points): 31 s on 16 vCPUs (AMD EPYC).", "Our DFT code, r²SCAN single point with band energies (7 atoms, 432 k-points, bands at 4 k-points): 5 s on 4 vCPUs (AMD EPYC).", "Our DFT code, r²SCAN DFPT Γ-point phonons, permittivity and Born charges with their ground state (7 atoms, 256 k-points, further k-points of its own for the field's response): 15 s on 16 vCPUs (AMD EPYC).", "pydefect, finite-size charge corrections, 10 runs: 2 s each on 4 vCPUs, summing to 20 s.", "Its runs, timed or not, include those on the perfect crystal, and the semilocal search for the defect's structures."]}}